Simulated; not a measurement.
{"formula": "CaZn2P2", "space_group": "P-3m1", "property": "surface energy and band edges", "of": {"face": "(1 0 -1 2)", "termination": "P, with Zn at 0.31 Å beneath it as cut"}, "method": {"name": "r²SCAN on a slab, with HSE06 for the band edges that are marked so", "program": "dft", "known_error": "In our tests on ten faces, ionisation energies were on average 0.4 eV off in HSE06 and 0.8 in r²SCAN, and up to 1.1 and 1.7 too low (MgO), and seven faces' affinities 0.3 and 0.4 eV off on average, and up to 0.9 and 1.2; the surface energy is untested."}, "notes": ["The cut breaks 10.2 Zn–P (2.42 to 2.52 Å) and 5.1 Ca–P (2.93 Å) bonds per nm², besides 5.1 Zn–Zn (2.94 Å) contacts, for the two new faces together.", "The slab is bare and stoichiometric. A learned potential (PET-OMat) chose its cut and starting positions, from which r²SCAN relaxed it, with its middle held. A reconstruction may have been missed.", "The remaining notes are on the crystal's structure and ground state.", "The gap in r²SCAN is typically 20 to 30% too narrow, by our tests."], "values": {"surface_energy_J_per_m2": 0.76, "ionisation_energy_eV": 4.53, "electron_affinity_eV": 3.41, "ionisation_energy_hse06_eV": 4.74, "electron_affinity_hse06_eV": 3.22, "gap_at_face_eV": 1.12, "tensile_surface_stress_averaged_over_directions_N_per_m": 0.2, "outer_atoms_move_out_from_slab_middle_A": {"P": 0.0}}, "measured": ["Measured on Ca(ZnP)2 (P-3m1): ionisation energy 5 eV (powder, photoelectron yield spectroscopy)."], "structure": {"cell": {"a": 4.013, "c": 6.812}, "sites": [["Ca", "1a", 0, 0, 0], ["Zn", "2d", "1/3", "2/3", 0.3668], ["P", "2d", "1/3", "2/3", 0.7367]], "relaxed_in": "r²SCAN", "starting_structure": "a measured one from the Crystallography Open Database", "slab": {"atoms": 45, "thickness_A": 21.9, "surface_cell": {"a": 4.01, "b": 9.73, "gamma": 90.0}}}, "ground_state": {"method": "r²SCAN", "program": "dft", "energy_above_hull_meV_per_atom": 0, "magnetic_order": "none"}, "notes_on_the_results": {"notes": ["Another cut of this face gives 0.84 J/m²."]}, "run_times": {"this_property": ["The learned potential PET-OMat, first guess at the structure, which DFT may not use (5 atoms): 9 s on 4 vCPUs (AMD EPYC).", "The learned potential PET-OMat, screening and relaxations of candidate slabs, 3 runs (at most 128 atoms): from 32 s (1 face) to 2.7 min (12 faces) on 16 vCPUs, summing to 3.9 min.", "r²SCAN relaxation in a fixed cell, 3 runs (16 k-points, cell with vacuum): from 6 s (15 atoms, 2 steps) to 43 s (25 atoms, 5 steps) on 4 vCPUs, summing to 56 s.", "r²SCAN relaxation in a fixed cell, 5 runs (cell with vacuum): from 13 s (35 atoms, 16 k-points, 3 steps) to 75 s (90 atoms, 4 k-points, 5 steps) on 16 vCPUs (AMD EPYC), summing to 2.7 min.", "r²SCAN single point, 10 runs: from 3 s (10 atoms, 25 k-points, cell with vacuum) to 26 s (30 atoms, 6 k-points, cell with vacuum) on 4 vCPUs, summing to 1.8 min.", "r²SCAN single point, 6 runs (cell with vacuum): from 11 s (30 atoms, 15 k-points) to 53 s (90 atoms, 9 k-points) on 16 vCPUs (AMD EPYC), summing to 2.4 min.", "r²SCAN single point with band energies, 3 runs: from 5 s (5 atoms, 196 k-points, bands at 1 k-point) to 11 s (15 atoms, 25 k-points, bands at 16 k-points, cell with vacuum) on 4 vCPUs (AMD EPYC), summing to 22 s.", "r²SCAN single point with band energies, 3 runs (cell with vacuum): from 38 s (35 atoms, 15 k-points, bands at 32 k-points) to 1.9 min (90 atoms, 9 k-points, bands at 17 k-points) on 16 vCPUs (AMD EPYC), summing to 3.4 min.", "HSE06 single point with band energies (5 atoms, 196 k-points, bands at 2 k-points): 14 s on 16 vCPUs (AMD EPYC).", "HSE06 single point, 3 runs (cell with vacuum): from 16 s (10 atoms, 9 k-points) to 4.5 min (25 atoms, 9 k-points) on 16 vCPUs (AMD EPYC), summing to 8.7 min.", "HSE06 single point (60 atoms, 4 k-points, cell with vacuum): 27 min on 32 vCPUs (AMD EPYC).", "Together these used 20 vCPU-hours.", "These runs were for 4 cuts of its faces together."]}}